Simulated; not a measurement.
{"formula": "Zr4TcZn3", "space_group": "P4/mmm", "property": "relaxed structure and formation energy", "method": {"name": "r²SCAN", "program": "dft", "known_error": "On alloys and other crystals with few anions or none in our tests, it missed measured formation enthalpies by 0.05 eV per atom and volumes by 1.5% on average. Its competing phases and elements may have used any of our builds. Put on one zero, their energies agreed within 0.13 meV per atom in nine of ten, but about one magnetic run in fifty ended in another state."}, "notes": ["A learned potential took the relaxation's first steps, and DFT finished it. No distortion of lower symmetry was looked for, except any that an order of spins or orbitals brings, so the crystal may be unstable against one.", "The hull is built from a list of measured and predicted phases of these elements, in the same method. Most of those were relaxed by a learned potential and then loosely by DFT, which in a few left the potential's cell as it was.", "In our tests the cohesive energies of 22 transition metals missed by 0.4 eV per atom on average, and a compound carries its elements' errors in proportion.", "The density takes Tc's mass number as 98.", "The states at the Fermi level are averaged over about 0.1 eV.", "A label such as Zr1 counts that element's sites, in the structure's order.", "The formation energy is relative to ω-Zr (lower in r²SCAN than its usual form), hcp Tc and hcp Zn.", "Our list of phases has no other structure of this formula, so none was compared.", "Technetium has no stable isotope, so this crystal is radioactive."], "structure": {"cell": {"a": 3.336, "c": 13.123}, "sites": [["Zr", "2g", 0, 0, 0.1188], ["Zr", "2g", 0, 0, 0.3734], ["Tc", "1c", 0.5, 0.5, 0], ["Zn", "1d", 0.5, 0.5, 0.5], ["Zn", "2h", 0.5, 0.5, 0.248]], "relaxed_in": "r²SCAN", "before_relaxation": {"source": "a calculated one from the Alexandria database", "space_group": "P4/mmm", "cell": {"a": 3.362, "c": 13.108}, "sites": [["Zr", "2g", 0, 0, 0.1195], ["Zr", "2g", 0, 0, 0.3738], ["Tc", "1c", 0.5, 0.5, 0], ["Zn", "1d", 0.5, 0.5, 0.5], ["Zn", "2h", 0.5, 0.5, 0.2485]]}}, "values": {"formation_energy_eV_per_atom": -0.378, "energy_above_hull_meV_per_atom": 1, "cohesive_energy_eV_per_atom": 4.56, "band_gap_eV": 0.0, "states_at_fermi_level_per_eV_per_atom": 0.45, "unenhanced_sommerfeld_coefficient_mJ_per_K2_per_mol_of_atoms": 1.06, "density_g_per_cm3": 7.49, "volume_Å3_per_atom": 18.26, "magnetic_order": "none", "dimensions_of_bonding": 3, "is_polar": false, "nearest_neighbours_Å": {"Zr–Tc": 2.83, "Zr–Zn": 2.88}, "neighbours": {"Zr1": "4 Tc at 2.83 Å, 4 Zn at 2.91 Å and 6 Zr (1 at 3.12 and 5 at 3.34 Å)", "Zr2": "8 Zn (4 at 2.88 and 4 at 2.89 Å) and 6 Zr (1 at 3.32 and 5 at 3.34 Å)", "Tc": "8 Zr at 2.83 Å and 2 Zn at 3.25 Å", "Zn1": "8 Zr at 2.89 Å and 6 Zn (2 at 3.31 and 4 at 3.34 Å)", "Zn2": "8 Zr (4 at 2.88 and 4 at 2.91 Å), 1 Tc at 3.25 Å and 5 Zn (1 at 3.31 and 4 at 3.34 Å)"}, "shortest_distances_of_other_pairs_Å": {"Tc–Tc": 3.34}, "lowest_mixture_of_other_formulas": [{"formula": "Zr5TcZn4", "space_group": "P4/mmm", "share_of_atoms": 0.625, "formation_energy_eV_per_atom": -0.368, "structure_is_from": "OQMD"}, {"formula": "Zr3TcZn2", "space_group": "P4/mmm", "share_of_atoms": 0.375, "formation_energy_eV_per_atom": -0.395, "structure_is_from": "OQMD"}], "energy_above_that_mixture_meV_per_atom": 1}, "notes_on_the_results": {"notes": ["The relaxed crystal is itself among the listed phases, one from Alexandria.", "No lower state came from starting with parallel spins."]}, "run_times": {"relaxation_and_ground_state": ["The learned potential PET-MAD, first guess at the structure, which DFT may not use (8 atoms): 7 s on 4 vCPUs (AMD EPYC).", "r²SCAN single point, 3 runs (8 atoms): from 4 s (64 k-points, spin-polarised) to 9 s (256 k-points, light settings) on 4 vCPUs, summing to 21 s.", "r²SCAN single point (8 atoms, 256 k-points, spin-polarised, light settings): 7 s on 16 vCPUs (Intel Xeon).", "r²SCAN single point (8 atoms, 676 k-points): 2 s on one H100 GPU.", "r²SCAN relaxation (8 atoms, 256 k-points, 4 steps): 12 s on 4 vCPUs (Intel Xeon 6975P-C).", "r²SCAN single point with band energies (8 atoms, 288 k-points, bands at 169 k-points): 25 s on 4 vCPUs (Intel Xeon Platinum 8488C).", "Together these used 6.2 vCPU-minutes and 2 s of an H100."]}}